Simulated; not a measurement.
{"formula": "SrInAl", "space_group": "C2/m", "property": "Bader charges", "method": {"name": "r²SCAN, with Bader's analysis of the density", "program": "our DFT code", "known_error": "In our tests on over 100 crystals, our DFT code's and VASP's mean charges of an element differed by 0.01 e in the median, and by about 0.3 e at most, in perchlorates, where our DFT code's match a calculation with all the electrons."}, "notes": ["A Bader charge is not an oxidation state: in a salt it's usually smaller, and in an alloy it also counts how the atoms share the space.", "Our own script averages the atoms' charges, and gives any maximum of the density on a bond between two like atoms of a non-metal or metalloid to those atoms.", "Electrons between the atoms, as in an electride, count as an atom's unless the density has a maximum there."], "caution": "The crystal's structure or ground state is in some doubt; see the notes after the results.", "values": {"mean_charges_e": {"Sr": 1.3, "In": -1.03, "Al": -0.27}, "mean_basin_volumes_Å3": {"Sr": 21.1, "In": 35.0, "Al": 26.2}}, "structure": {"cell": {"a": 11.451, "b": 4.939, "c": 8.058, "beta": 133.8}, "sites": [["Sr", "4i", 0.0465, 0, 0.2975], ["In", "4i", 0.3314, 0, 0.2627], ["Al", "4i", 0.3467, 0, 0.9074]], "relaxed_in": "r²SCAN", "starting_structure": "a calculated one from the Materials Project"}, "ground_state": {"method": "r²SCAN", "program": "our DFT code", "energy_above_hull_meV_per_atom": 15, "magnetic_order": "none"}, "notes_on_the_results": {"notes": ["The remaining notes are on the crystal's structure and ground state.", "Learned potentials relaxed some other structures of this formula and put them higher, and DFT didn't calculate them, so one may still be lower."]}, "run_times": {"this_property": ["Our DFT code, r²SCAN single point with Bader charges (6 atoms, 560 k-points): 22 s on 4 vCPUs (AMD EPYC)."]}}